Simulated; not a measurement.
{"step": "Ti(N(CH3)2)4* → Ti(N(CH3)2)3* + N(CH3)2*", "face": "γ-TiAl(110)", "about": "Part of a network of reactions for the thermal atomic layer deposition of TiAl on itself. The slab was cut from the crystal at rev-vdW-DF2's lattice (a = 2.808, c = 4.064 Å), and is 8.4 Å thick, with its lowest 57% of atoms held and Al outermost. Its indices are those of the usual four-atom cell, whose a is √2 times that one. In rev-vdW-DF2 it had the lowest surface energy, by only 1 to 3%, of 8 endings of 5 low-index faces that aren't polar, each in its smallest cell, at chemical potentials midway between those of the film's equilibria with its two neighbouring solids. In rev-vdW-DF2's tests of this slab with Cl, CO and an adatom, a finer k-mesh than the energies' moved an energy of adsorption by up to 0.02 eV (1.3%), a wider cell (where the site was the same) by 0.02 eV (1.4%), and more held layers by 0.09 eV (6.0%), where the percentages are of those energies' mean size. The film is taken to be this form of the crystal, though it may grow in another, or be amorphous. The clean slab has no moment in rev-vdW-DF2, but r²SCAN+rVV10 has a magnetic state that is 5 meV an atom lower, which isn't used.", "method": "Plane-wave PAW DFT in our DFT code. rev-vdW-DF2 made the structures and vibrations, from starts that learned potentials proposed, and r²SCAN+rVV10, optB88-vdW and RPBE are single points on those structures. optB88-vdW is close kin to rev-vdW-DF2, so their agreement shows little, and RPBE has no dispersion, so it binds large fragments too weakly. A star marks what is adsorbed. Each fragment is alone in its cell on a clean face, where a film that grows is crowded and rough. Energies are electronic, with no zero-point energy unless they say so. The slab is Al64Ti48, with its lowest 64 atoms held, in a cell of 1.83 nm² by 27.5 Å, with a dipole correction. Its k-mesh is 2×2 shifted for structures and 2×2 shifted for energies, which are extrapolated from a Gaussian smearing of 0.2 eV. Each energy had a search for lower electronic states. rev-vdW-DF2's also tested for a magnet, and the other methods have spin only where it found one. Wavenumbers are with the slab held still, so by the reduced mass the stretch of a bond to one of its atoms is too low, by up to about half where that atom is much the lighter. Reactants and products are each at their lowest found, and apart, from runs that aren't among those timed here. For a metal complex that any cycle doses, a whole silane, H2, O2, O3 and N2O, that is only among the forms in which it lands from the gas. Free molecules and solids were relaxed in rev-vdW-DF2 too, in cells and meshes of their own, and each method has one cutoff for them and the slab. Atoms count as bonded within 1.22 times the sum of their covalent radii plus 0.1 Å, and hollows of different stacking aren't told apart.", "search": "The learned potential PET-MAD began 18 scans and 40 guesses with the bonds half made, and refined the lowest, which it also tried at 24 other places. Another learned potential climbed from 32 copies of the lowest tops. DFT tried 3 of the lowest paths, and a lower one may exist. Moves between sites and conformers are taken to be faster than the step. One calculator jumped between all these structures, which is the likely cause of any warning on its trajectory's energy.", "known_errors": ["Against 15 barriers of small molecules on Ru, Rh, Ir and NiAl, derived from measurements (three are those of functionals that match molecular beams, one of them RPBE), the mean absolute error was 0.41 eV (46% of the mean size) in rev-vdW-DF2, 0.50 (55%) in r²SCAN+rVV10, 0.35 (39%) in optB88-vdW and 0.16 (18%) in RPBE. On average rev-vdW-DF2 put the 7 from the gas 0.56 eV (77%) too low, the 5 splittings on the surface 0.29 eV (31%) too low and the 3 recombinations 0.28 eV (22%) too high. In rev-vdW-DF2, 29 differences between them of over 0.2 eV (0.87 on average) were 58% off, and 86% had the right sign. So rev-vdW-DF2 missed our pass mark (0.2 eV and 25%, with differences under 50% off and 85% right in sign). RPBE met it. Trends between faces are barely tested. No measured case had a halogen, a precursor or a large ligand, or was on Mo or a silicide.", "In all 26 whole reactions that were checked against tabulated enthalpies (of metal halides, carbonyls and RuO₄), all four methods put the way from the gaseous precursor to the film too far uphill, by a mean 1.6 to 1.9 eV a molecule (47% to 57% of the mean size). Their spread doesn't show this error, and how it's shared among the steps is unknown.", "A random 162 steps were searched again on PET-MAD alone, about three times as hard and from another seed. In rev-vdW-DF2 its top was over 0.1 eV lower (about 14% of a typical barrier) in 24, and that much higher in 11. Only 10 of the lower ones were converged saddles that lead to the products, and those were at most 0.5 eV lower.", "As a test of the program alone, VASP made r²SCAN+rVV10 single points on the same structures for 1099 steps of smaller fragments without spin. Its barriers differed from our DFT code's by a mean 0.004 eV (0.6% of their mean size), and by at most 0.03."], "outcome": "The top is a saddle that was converged on DFT's forces, with a negative curvature along its mode. DFT relaxations from its two sides gave the structures before and after it. Those could stop at 0.05 eV/Å, so either may be a shelf and no true minimum.", "top_above_the_reactants_eV": {"rev-vdW-DF2": 0.07, "r²SCAN+rVV10": 0.1, "optB88-vdW": 0.1, "RPBE": 0.29, "range": "0.22 eV, 157% of their mean size (0.03 eV without RPBE)"}, "top_above_the_free_molecule_eV": {"rev-vdW-DF2": -1.51, "r²SCAN+rVV10": -1.66, "optB88-vdW": -1.63, "RPBE": 0.72, "range": "2.38 eV, 172% of their mean size (0.15 eV without RPBE)", "signs": "differ, but only by RPBE's"}, "reaction_energy_eV": {"rev-vdW-DF2": -1.29, "r²SCAN+rVV10": -1.34, "optB88-vdW": -1.21, "RPBE": -1.14, "range": "0.20 eV, 16% of their mean size (0.13 eV without RPBE)", "signs": "agree"}, "rates": {"about": "By transition-state theory, at kT/h over the highest in free energy of the top and the two sides, with no tunnelling, diffusion or count of equivalent paths. Where two fragments meet, a constant is per site, and is to be multiplied by both coverages. The adsorbate's atoms vibrate harmonically on a rigid slab, with imaginary modes and those under 50 cm⁻¹ raised to that, which understates the entropy of what is loosely bound.", "°C": [200, 300, 400], "forward": {"rev-vdW-DF2_zero_point_change_to_the_top_eV": -0.01, "rev-vdW-DF2_prefactor_over_the_top_at_300_°C_per_s": "7.8e+11", "log10_rate_constant_per_s": {"rev-vdW-DF2": [11.2, 11.3, 11.4], "r²SCAN+rVV10": [10.9, 11.1, 11.2], "optB88-vdW": [10.9, 11.0, 11.2], "RPBE": [8.9, 9.4, 9.8], "range": [2.3, 1.9, 1.6], "range_without_RPBE": [0.3, 0.3, 0.2]}}, "backward": {"rev-vdW-DF2_zero_point_change_to_the_top_eV": 0.01, "rev-vdW-DF2_prefactor_over_the_top_at_300_°C_per_s": "1.6e+12", "log10_rate_constant_per_s": {"rev-vdW-DF2": [-2.4, 0.1, 1.9], "r²SCAN+rVV10": [-3.2, -0.5, 1.3], "optB88-vdW": [-1.9, 0.6, 2.3], "RPBE": [-3.1, -0.5, 1.4], "range": [1.3, 1.1, 1.0], "range_without_RPBE": [1.3, 1.1, 1.0]}}, "from_the_gas": {"about": "Of an ideal gas that is trapped at every collision, and then either leaves or takes this step, on 15 sites a nm².", "collisions_per_site_and_s_at_10_Pa": [5400.0, 4900.0, 4500.0], "log10_chance_per_collision": {"rev-vdW-DF2": [0.0, 0.0, -0.3], "r²SCAN+rVV10": [0.0, 0.0, 0.0], "optB88-vdW": [0.0, 0.0, 0.0], "RPBE": [-19.3, -17.8, -16.6], "range": [19.3, 17.8, 16.6], "range_without_RPBE": [0.0, 0.0, 0.3]}}}, "in_rev-vdW-DF2": {"apart": {"Ti(N(CH3)2)4*": "Ti to 2 Al; N to 1 Al (×2)", "Ti(N(CH3)2)3*": "Ti to 4 Al and 1 Ti; N to 1 Al (×2)", "N(CH3)2*": "N to 2 Al"}, "along_the_path": {"before": {"eV_against_the_top_on_the_structures_mesh": -0.05, "parting_Ti1–N15_Å": 2.4, "bonded": "Ti to 4 Al and 1 Ti; N to 1 Al (×2)"}, "top": {"eV_against_the_top_on_the_structures_mesh": 0.0, "parting_Ti1–N15_Å": 2.98, "bonded": "Ti to 4 Al and 1 Ti; N to 1 Al (×2)"}, "after": {"eV_against_the_top_on_the_structures_mesh": -0.74, "parting_Ti1–N15_Å": 4.15, "bonded": "Ti to 3 Al and 1 Ti; N to 2 Al; N to 1 Al (×2)"}}, "at_the_top": {"bonds_to_the_slab_Å": {"Ti1–Al(s)": [2.95, 3.14, 3.17, 3.25], "Ti1–Ti(s)": [3.13], "N15–Al(s)": [1.89], "N24–Al(s)": [1.97]}, "own_bonds_Å": {"Ti1–N6": 1.93, "C2–N6": 1.46, "N6–C7": 1.45, "C11–N15": 1.45, "N15–C16": 1.46, "Ti1–N24": 2.24, "C20–N24": 1.48, "N24–C25": 1.47, "Ti1–N33": 1.96, "C29–N33": 1.46, "N33–C34": 1.45}, "bader_charge_e": -0.93, "bader_charges_e": {"Ti1": 1.63, "C2": 0.33, "N6": -1.1, "C7": 0.33, "C11": 0.33, "N15": -1.34, "C16": 0.33, "C20": 0.3, "N24": -1.34, "C25": 0.31, "C29": 0.33, "N33": -1.12, "C34": 0.32}, "work_function_eV": {"clean": 4.27, "with_it": 3.62}, "d_band_centre_of_the_bonded_atoms_when_clean_eV": 1.13, "largest_move_of_a_slab_atom_Å": 0.3, "wavenumbers_cm-1": "25i 42 63 68 74 79 113 124 141 153 164 175 183 190 193 209 224 235 250 253 263 274 280 289 302 308 317 327 343 352 362 365 385 398 438 491 501 530 550 892 918 923 930 1013 1029 1034 1034 1052 1057 1064 1068 1088 1099 1101 1103 1114 1121 1124 1128 1190 1207 1219 1224 1373 1375 1378 1379 1393 1399 1399 1403 1407 1409 1411 1416 1422 1424 1428 1433 1437 1439 1441 1446 1449 1455 1460 1463 2746 2836 2841 2844 2864 2868 2876 2877 2882 2884 2886 2904 2907 2922 2924 2952 2971 2977 2985 2994 2997 2999 3018 3039", "structure_Å": "Ti1 0.00 0.00 1.98; C2 -0.35 1.32 4.49; H3 0.51 0.65 4.62; H4 -1.14 1.00 5.20; H5 -0.04 2.34 4.79; N6 -0.85 1.31 3.12; C7 -1.87 2.33 2.98; H8 -2.38 2.25 2.01; H9 -2.63 2.26 3.79; H10 -1.43 3.35 3.05; C11 -2.83 -2.53 2.59; H12 -2.81 -2.61 3.69; H13 -2.02 -3.15 2.17; H14 -3.79 -3.01 2.26; N15 -2.74 -1.15 2.14; C16 -3.69 -0.36 2.92; H17 -3.77 0.66 2.52; H18 -3.38 -0.29 3.98; H19 -4.71 -0.81 2.90; C20 2.02 2.35 2.68; H21 1.21 2.95 2.26; H22 1.94 2.35 3.78; H23 2.97 2.85 2.41; N24 2.01 0.96 2.16; C25 3.07 0.25 2.89; H26 2.80 0.11 3.95; H27 4.02 0.81 2.85; H28 3.25 -0.74 2.45; C29 -0.25 -1.84 4.20; H30 -1.14 -1.19 4.26; H31 0.39 -1.66 5.09; H32 -0.59 -2.89 4.26; N33 0.50 -1.61 2.97; C34 1.59 -2.56 2.92; H35 2.24 -2.47 3.82; H36 1.21 -3.60 2.90; H37 2.22 -2.41 2.03; Ti(s) -0.21 0.02 -1.14; Al(s) -0.15 2.53 -0.04; Al(s) -0.23 -2.46 0.03; Al(s) 2.16 0.92 0.20; Al(s) -2.55 -0.83 0.29"}}, "notes": ["Ti(N(CH3)2)4* is taken as it lands from the gas, with no full bond from its Ti to the slab. A form with one may be much lower, and may be the one in which it lands on another face.", "Whatever has over nine atoms other than H is in a wider cell than the rest. Each energy is taken against its own cell's clean slab.", "In RPBE the reactant lies above the free molecule at this structure, so that method's rates here mean little."], "run_times": ["a search for a fragment's poses with the learned potential PET-MAD (149 atoms): 2,519 s on 16 vCPUs (Intel Xeon).", "a search for a step's saddles with the learned potential PET-MAD (149 atoms): 2,415 s on 16 vCPUs (AMD EPYC).", "rev-vdW-DF2 search for a saddle and its ends in our DFT code, with the learned potential PET-MAD choosing the steps (149 atoms): 3,311 s on 16 vCPUs (AMD EPYC).", "rev-vdW-DF2 relaxation of a slab in our DFT code (112 atoms): 58 s on 16 vCPUs (AMD EPYC).", "rev-vdW-DF2 single point on a slab in our DFT code, with a search for lower electronic states, 3 runs (112 to 149 atoms): 32 to 659 s each on 16 vCPUs (AMD EPYC).", "r²SCAN+rVV10 single point on a slab in our DFT code, with a search for lower electronic states, 2 runs (112 to 149 atoms): 96 to 138 s each on 16 vCPUs (AMD EPYC).", "optB88-vdW single point on a slab in our DFT code, with a search for lower electronic states, 2 runs (112 to 149 atoms): 52 to 53 s each on 16 vCPUs (AMD EPYC).", "RPBE single point on a slab in our DFT code, with a search for lower electronic states, 2 runs (112 to 149 atoms): 35 to 36 s each on 16 vCPUs (AMD EPYC).", "searches for saddles and their ends with a learned potential, and not DFT (149 atoms): 35 s on one shared H100.", "rev-vdW-DF2 force constants of an adsorbate by finite differences in our DFT code, 7 runs (149 atoms): 775 to 4,295 s each on 16 vCPUs (AMD EPYC, Intel Xeon)."]}